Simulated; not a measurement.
{"formula": "Fe2(O2)F5", "space_group": "Imma", "property": "refractive index and optical absorption", "method": {"name": "r²SCAN+U by independent particles, moved to HSE06's gap, without excitons, local fields, phonons or spin–orbit coupling", "program": "dft", "known_error": "We have no test on magnets, and in our tests on 54 other crystals with direct gaps over 1.2 eV, it missed the refractive index measured below the gap by 3% on average."}, "notes": ["In a magnet one shift for all transitions is crude, and those within an ion's own shell, which colour many such crystals, are missing.", "Local fields, which are strong in an O–O pair, would lower the index most along its bond, and can halve the birefringence.", "HSE06 can hold up moments and open a false gap in a compound that is really a metal, as many with one d electron or a mixed valence are.", "The onsets share the error of HSE06's gap. In our tests on 44 magnetic insulators of 3d metals, HSE06 missed the measured gap, mostly an edge of absorption, by 0.7 eV on average, and was usually too wide.", "Coordinates of k are in the reciprocal axes of the conventional cell.", "The remaining notes are on the crystal's structure and ground state.", "In our tests on five chlorides and bromides, the gap in r²SCAN with a U was up to 1.5 eV too narrow. We have tested no fluoride, whose gap may be several eV too narrow.", "r²SCAN+U can choose the wrong magnetic order, or give one to a crystal that really has none."], "caution": "Some of these results are doubtful; see the notes after them.", "structure": {"cell": {"a": 7.536, "b": 11.192, "c": 5.508}, "sites": [["Fe", "4a", 0, 0, 0], ["Fe", "4c", 0.25, 0.25, 0.25], ["O", "8h", 0, 0.0345, 0.5872], ["F", "4e", 0, 0.25, 0.3627], ["F", "16j", 0.1804, 0.1254, 0.0262]], "relaxed_in": "r²SCAN+U (U = 2.5 eV on Fe)", "starting_structure": "a calculated one from the Alexandria database"}, "values": {"refractive_index_at_long_wavelengths": 2.47, "electronic_permittivity": 7.55, "refractive_index_at_589_nm": 1.17, "refractive_index_at_589_nm_by_polarisation": {"along a": 1.62, "along b": 1.71, "along c": 0.17}, "birefringence_at_long_wavelengths": 2.607, "birefringence_at_589_nm": 1.545, "abbe_number": null, "onset_of_direct_absorption_at_1_per_μm_eV": 0.85, "onset_above_band_gap_eV": 0.0, "onset_of_direct_absorption_at_10_per_μm_eV": 0.87, "direct_absorption_at_589_nm_per_μm": 11, "efficiency_of_an_ideal_solar_cell_0.5_μm_thick_by_direct_absorption_percent": 26.8}, "ground_state": {"method": "r²SCAN+U", "program": "dft", "energy_above_hull_meV_per_atom": 147, "magnetic_order": "ferrimagnetic"}, "notes_on_the_results": {"notes": ["Every transition is moved up by 0.35 eV, which makes the least direct gap 0.85 eV, as in HSE06. That is also its band gap.", "The transition across r²SCAN+U's least direct gap, at a point near k = (0, 0, 0.5), is forbidden or nearly so: its Kane energy 2|p|²/m is under 0.01 eV. The first transition at that point whose mean Kane energy is 1 eV or more lies 0.04 eV higher. But absorption is strong just above that gap, so the transition across the least direct gap doesn't describe the edge.", "Some polarisation reaches 1 per μm at 0.85 eV, and at 2.39 eV all of them do, a spread of 1.54 eV. By axis, it is first reached at 2.33 eV along a, 2.39 eV along b and 0.85 eV along c.", "Up to 8 eV, the mean ε₂, smoothed by 0.1 eV, has peaks of 22 at 0.9 eV, 0.77 at 3.8 eV, 1.8 at 5.0 eV and 1.9 at 7.8 eV.", "Light of 589 nm lies above the direct gap, so the index there is the real part of a complex one, which we haven't tested and which can change fast with the wavelength. The mean index rises by 0.0130 from 656 to 486 nm, for an Abbe number of 12.8, which doesn't count, since the crystal absorbs at or near those wavelengths.", "The mean indices, the absorption, its onsets and the efficiency are from n and k averaged over the three principal polarisations, whose permittivities are the eigenvalues of the complex tensor. The electronic permittivity is the mean of those eigenvalues in the static limit, and so needn't be the mean index squared. At 589 nm the three polarisations have indices of 0.17, 1.62 and 1.71, and coefficients 4πk/λ of 32, 0.03 and 0.06 per μm. Where the polarisations differ much, a real film or powder can be far from their mean, depending on its grains' size and orientation. For the first polarisation, ε₁ is negative, and a flat face would reflect 81% of the light, so the coefficient says how fast light dies away inside the crystal, and not how much of a beam is absorbed. Strong transitions at lower photon energies push at least one polarisation's ε₁ near or below zero there. Local fields and those transitions' lifetimes would move and weaken that resonance, so the values at this wavelength are only rough.", "Sunlight (AM1.5G) offers 52.3 mA/cm² above the band gap of 0.85 eV, of which a film 500 nm thick on a mirror, with no reflection at its front, absorbs 51.6. With only the radiative loss of a perfect absorber with that gap, a film's efficiency would be 26.8%.", "The remaining notes are on the crystal's structure and ground state.", "The crystal holds O₂ or O₃ units that are hardly reduced. They gain from oxygen's fitted energy without having reacted, so it looks more stable than it is."]}, "run_times": {"this_property": ["HSE06 single point with band energies (18 atoms, 45 k-points, bands at 6 k-points, spin-polarised): 58 s on 16 vCPUs (AMD EPYC).", "PBEsol+U single point (18 atoms, 16 k-points, spin-polarised): 11 s on 4 vCPUs (AMD EPYC).", "HSE06 single point (18 atoms, 45 k-points, spin-polarised): 51 s on 16 vCPUs (AMD EPYC).", "r²SCAN+U single point with independent-particle optics (18 atoms, 192 k-points, 96-point k-mesh for the optics, 152 bands, k·p interpolation between the k-points, spin-polarised): 53 s on 16 vCPUs (AMD EPYC).", "r²SCAN+U single point with independent-particle optics (18 atoms, 192 k-points, 1 k-point for the optics, 41 empty bands, spin-polarised): 44 s on 16 vCPUs (AMD EPYC).", "Together these used 56 vCPU-minutes."]}}